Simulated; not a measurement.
{"formula": "Ti5B2Bi", "space_group": "I4/mcm", "property": "a calculation that gave no result", "of": {"calculation": "magnetocrystalline anisotropy", "settings": {"functional": "r2SCAN", "self-consistent": false}}, "method": {"name": "magnetocrystalline anisotropy, for the crystal as relaxed in r²SCAN", "program": "dft"}, "notes": ["The remaining notes are on the crystal's structure and ground state.", "r²SCAN can give a metal moments that are too large, or that the real one lacks, and can choose the wrong order."], "structure": {"cell": {"a": 6.211, "c": 12.565}, "sites": [["Ti", "4c", 0, 0, 0], ["Ti", "16l", 0.1731, 0.6731, 0.1183], ["B", "8h", 0.3884, 0.8884, 0], ["Bi", "4a", 0, 0, 0.25]], "relaxed_in": "r²SCAN", "starting_structure": "a calculated one from the Alexandria database"}, "ground_state": {"method": "r²SCAN", "program": "dft", "energy_above_hull_meV_per_atom": 88, "magnetic_order": "ferromagnetic"}, "notes_on_the_results": {"notes": ["The anisotropy is not settled, since the spins' response to spin–orbit coupling could not be solved."]}, "run_times": {"this_calculation": ["r²SCAN single point with force-theorem magnetic anisotropy, stopped by an error (16 atoms, 147 k-points, spin-polarised): 36 s on 16 vCPUs (Intel Xeon)."]}}